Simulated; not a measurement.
{"formula": "CaO", "space_group": "Fm-3m", "property": "the electronic and static permittivities, Born charges and optical vibrations at Γ", "method": {"name": "the dielectric response, starting from the crystal as relaxed in r²SCAN+rVV10", "program": "our DFT code", "run_in": "r²SCAN+rVV10", "as_run": ["Our DFT code calculated the response to a field by perturbation theory in r²SCAN, and the vibrations at Γ from displacements in r²SCAN+rVV10, for the relaxed crystal."], "by_quantity": ["birefringence: r²SCAN, of the electrons alone, at long wavelengths; in size", "electronic permittivity: r²SCAN", "refractive index: r²SCAN, of the electrons alone, at long wavelengths"], "in_general": "Perturbation theory gives the electronic permittivity and, except in most magnets, the Born charges. Where it can't take the ground state's functional, another stands in. Harmonic vibrations give the ions' part. Against measurements, r²SCAN's electronic permittivity was typically 5% off (HSE06's 2%), at worst 31% high or 66% low, and the top frequency 3%. Across 120 crystals, r²SCAN's static permittivity was typically 4% off below 20, and 21% above. Our DFT code gives the electrons' response and force constants. A repeat uses VASP. Our own scripts take slopes where runs give only forces or Berry phases, impose symmetry and sum rules, find the modes, and apply Gonze and Lee's formulas."}, "notes": ["Our DFT code calculated the response to a field by perturbation theory in r²SCAN, and the vibrations at Γ from displacements in r²SCAN+rVV10, for the relaxed crystal."], "values": {"electronic_permittivity": "3.53 (in r²SCAN)", "static_permittivity": 13.6, "refractive_index": "1.878 (in r²SCAN)", "birefringence": "0 (in r²SCAN)", "lowest_optical_vibration_at_Γ_in_cm⁻¹": 292, "highest_vibration_at_Γ_without_the_longitudinal_shift_in_cm⁻¹": 292, "highest_vibration_at_Γ_with_the_longitudinal_shift_in_cm⁻¹": 573}, "structure": {"cell": {"a": 4.78}, "sites": [["Ca", "4a", 0, 0, 0], ["O", "4b", 0.5, 0.5, 0.5]], "relaxed_in": "r²SCAN+rVV10", "starting_structure": "a measured one from the Crystallography Open Database"}, "notes_on_the_results": {"notes": ["Electronic permittivity ε∞, with the ions held: 3.53. Well below the gap and above the vibrations, the mean gives a refractive index of 1.878.", "Born charges in e, as means over directions: Ca +2.33, O −2.33.", "Static permittivity, with the ions free and the cell held: 13.6. The ions' part comes from the vibration at 292 cm⁻¹, whose kinetic energy is 71% O and 29% Ca.", "Optical vibrations at Γ, without the longitudinal shift, in cm⁻¹: 292* (×3). Those marked * are infrared-active. With the field that a long polar wave brings, the highest frequency in any direction is 573 cm⁻¹."]}, "run_times": {"this_calculation": ["Our DFT code, r²SCAN+rVV10 finite-difference Γ-point phonons with their ground state (2 atoms, 7×7×7 k-mesh): 45 s on 4 vCPUs (Intel Xeon).", "Our DFT code, r²SCAN DFPT permittivity and Born charges with their ground state (2 atoms, 7×7×7 k-mesh, 8×8×8 k-mesh for the field's response in a reduced basis): 29 s on 4 vCPUs (Intel Xeon).", "Together these used 4.9 vCPU-minutes."]}}